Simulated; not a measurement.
{"formula": "K4Fe2O5", "space_group": "P2_1/c", "property": "surface energy and band edges", "of": {"face": "(1 0 0)", "termination": "K, with O at 0.26 Å beneath it as cut"}, "method": {"name": "r²SCAN+U (U = 2.5 eV on Fe) on a slab, with HSE06 for the band edges that are marked so", "program": "dft", "known_error": "Magnets with a gap are untested, and on ten faces of other crystals ionisation energies were on average 0.8 eV too low in r²SCAN and 0.4 eV off in HSE06, and up to 1.7 and 1.1 too low. No slab in those tests had a U."}, "notes": ["The slab was started in the crystal's magnetic order, and no other was tried at the face.", "The band edges are the crystal's own, and leave out the face's states in the gap.", "The moments are sizes, for each element's outermost atoms, however deep those lie. Each is within a sphere whose radius is about 0.4 of its atom's shortest bond, so a change in that bond at the face changes the value by that alone.", "The cut breaks 20.3 K–O (2.61 to 3.12 Å) bonds per nm², for the two new faces together.", "With a U, the d or f electrons at a face may have several states, and no other was sought.", "The slab is bare and stoichiometric. A learned potential (PET-OMat) chose its cut and starting positions, from which r²SCAN+U relaxed it, with its middle held. A reconstruction may have been missed.", "The remaining notes are on the crystal's structure and ground state.", "In our tests on oxides, the gap in r²SCAN with a U missed measured ones by 0.5 eV on average, and was about as often too wide as too narrow.", "r²SCAN+U can choose the wrong magnetic order, or give one to a crystal that really has none."], "caution": "Some of these results are doubtful; see the notes after them.", "values": {"surface_energy_J_per_m2": 0.4, "ionisation_energy_eV": 3.53, "electron_affinity_eV": 0.24, "ionisation_energy_hse06_eV": 4.2, "electron_affinity_hse06_eV": -0.07, "gap_at_face_eV": 2.7, "filled_surface_states_above_valence_top_eV": 0.12, "empty_surface_states_below_conduction_bottom_eV": 0.47, "tensile_surface_stress_averaged_over_directions_N_per_m": 0.6, "outer_atoms_move_out_from_slab_middle_A": {"K": -0.04}, "moment_within_spheres_of_topmost_atoms_μB": {"Fe": 3.6}, "their_moment_within_spheres_in_the_crystal_μB": {"Fe": 3.63}}, "structure": {"cell": {"a": 6.401, "b": 5.923, "c": 9.972, "beta": 103.51}, "sites": [["K", "4e", 0.2332, 0.1213, 0.4836], ["K", "4e", 0.4043, 0.5913, 0.6629], ["Fe", "4e", 0.0932, 0.6135, 0.3449], ["O", "2a", 0, 0, 0], ["O", "4e", 0.0996, 0.1455, 0.7301], ["O", "4e", 0.3633, 0.7341, 0.403]], "relaxed_in": "r²SCAN+U (U = 2.5 eV on Fe)", "starting_structure": "a calculated one from the Materials Project", "slab": {"atoms": 66, "thickness_A": 18.7, "surface_cell": {"a": 5.92, "b": 9.97, "gamma": 90.0}}}, "ground_state": {"method": "r²SCAN+U", "program": "dft", "energy_above_hull_meV_per_atom": 0, "magnetic_order": "antiferromagnetic"}, "notes_on_the_results": {"notes": ["The lowest of the face's empty states lies only 0.71 eV under the vacuum level, and so may reach well outside the face.", "The remaining notes are on the crystal's structure and ground state.", "Learned potentials relaxed some other structures of this formula and put them higher, and DFT didn't calculate them, so one may still be lower."]}, "run_times": {"this_property": ["The learned potential PET-OMat, first guess at the structure, which DFT may not use (22 atoms): 11 s on 4 vCPUs (AMD EPYC).", "The learned potential PET-OMat, screening and relaxations of candidate slabs, 4 runs: from 59 s (at most 96 atoms, 1 face) to 4.9 min (at most 96 atoms, 15 faces) on 16 vCPUs, summing to 10 min.", "r²SCAN+U relaxation in a fixed cell, 6 runs (spin-polarised, cell with vacuum): from 59 s (66 atoms, 6 k-points, 4 steps) to 3.2 min (88 atoms, 8 k-points, 5 steps) on 16 vCPUs (AMD EPYC), summing to 10 min.", "r²SCAN+U single point, 12 runs (spin-polarised): from 19 s (22 atoms, 60 k-points) to 4.3 min (88 atoms, 15 k-points, cell with vacuum) on 16 vCPUs, summing to 14 min.", "r²SCAN+U single point with band energies, 3 runs (spin-polarised, cell with vacuum): from 2.4 min (66 atoms, 12 k-points, bands at 18 k-points) to 7.2 min (88 atoms, 15 k-points, bands at 17 k-points) on 16 vCPUs (AMD EPYC), summing to 13 min.", "r²SCAN+U single point with band energies, 2 runs (22 atoms, bands at 1 k-point, spin-polarised): 27 s (18 k-points) and 31 s (24 k-points) on 4 vCPUs (Intel Xeon).", "HSE06 single point with band energies (22 atoms, 18 k-points, bands at 3 k-points, spin-polarised): 56 s on 16 vCPUs (AMD EPYC).", "HSE06 single point, 3 runs (spin-polarised, cell with vacuum): from 2.2 min (44 atoms, 6 k-points) to 7.0 min (66 atoms, 6 k-points) on 16 vCPUs, summing to 11 min.", "Together these used 16 vCPU-hours.", "These runs were for 3 cuts of its faces together."]}}